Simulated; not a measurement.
{"formula": "CsLa2CuSe4", "space_group": "Cmcm", "property": "relaxed structure and formation energy", "method": {"name": "r²SCAN+rVV10", "program": "dft", "known_error": "On compounds with a large volume per atom in our tests, it missed measured formation enthalpies by 0.06 eV per atom and volumes by 1.7% on average. Its competing phases and elements may have used any of our builds. Put on one zero, their energies agreed within 0.13 meV per atom in nine of ten, but about one magnetic run in fifty ended in another state."}, "notes": ["A learned potential took the relaxation's first steps, and DFT finished it. No distortion of lower symmetry was looked for, except any that an order of spins or orbitals brings, so the crystal may be unstable against one.", "The hull is built from a list of measured and predicted phases of these elements, in the same method. Most of those were relaxed by a learned potential and then loosely by DFT, which in a few left the potential's cell as it was.", "In our tests the cohesive energies of 22 transition metals missed by 0.4 eV per atom on average, and a compound carries its elements' errors in proportion.", "A label such as Se1 counts that element's sites, in the structure's order.", "The formation energy is relative to bcc Cs, double hcp La, fcc Cu and trigonal Se.", "Our list of phases has no other structure of this formula, so none was compared.", "r²SCAN+rVV10 puts Cu's and Ag's filled d levels too high, so such a compound's gap is typically 0.6 to 1.1 eV too narrow, and can close."], "values": {"formation_energy_eV_per_atom": -1.835, "energy_above_hull_meV_per_atom": 0, "cohesive_energy_eV_per_atom": 4.86, "band_gap_eV": 1.18, "gap_is_direct": false, "least_direct_gap_eV": 1.22, "density_g_per_cm3": 5.48, "volume_Å3_per_atom": 29.91, "magnetic_order": "none", "dimensions_of_bonding": 3, "is_polar": false, "nearest_neighbours_Å": {"Cu–Se": 2.46, "La–Se": 2.92, "Cs–Se": 3.51}, "neighbours": {"Cs": "8 Se (2 at 3.51, 4 at 3.59 and 2 at 4.01 Å) [1 more Se at 4.76 Å]", "La": "6 Se at 2.92 to 3.09 Å [LaSe₆ octahedron, angles 84 to 96°]", "Cu": "4 Se (2 at 2.46 and 2 at 2.51 Å) [CuSe₄ tetrahedron, angles 107 to 118°]", "Se1": "4 La at 3.09 Å and 2 Cs at 4.01 Å", "Se2": "2 Cu at 2.51 Å (118° apart), 2 La at 2.92 Å and 2 Cs at 3.51 Å", "Se3": "1 Cu at 2.46 Å, 3 La (2 at 2.97 and 1 at 3.01 Å) and 2 Cs at 3.59 Å"}, "shortest_distances_of_other_pairs_Å": {"La–Cu": 3.56}, "lowest_mixture_of_other_formulas": [{"formula": "CsLaSe2", "space_group": "R-3m", "share_of_atoms": 0.5, "formation_energy_eV_per_atom": -2.095, "structure_is_by_analogy": true}, {"formula": "LaCuSe2", "space_group": "P2_1/c", "share_of_atoms": 0.5, "formation_energy_eV_per_atom": -1.548, "structure_is_from": "the Materials Project"}], "energy_above_that_mixture_meV_per_atom": -13}, "measured": ["Measured at an unlisted temperature: a = 4.313 Å, b = 14.959 Å and c = 14.798 Å (Huang and Ibers, Journal of Solid State Chemistry 158, 299, 2001; COD 1526385). The relaxed volume is 0.3% larger. In the measured cell, the relaxed fractional coordinates put every atom within 0.03 Å of its measured place.", "Measured: volume 29.83 Å³/atom (diffraction)."], "structure": {"cell": {"a": 4.308, "b": 15.065, "c": 14.751}, "sites": [["Cs", "4c", 0, 0.104, 0.25], ["La", "8f", 0, 0.3652, 0.0601], ["Cu", "4c", 0, 0.834, 0.25], ["Se", "4a", 0, 0, 0], ["Se", "4c", 0, 0.4201, 0.25], ["Se", "8f", 0, 0.2599, 0.6133]], "relaxed_in": "r²SCAN+rVV10", "before_relaxation": {"source": "a measured one from the Crystallography Open Database", "space_group": "Cmcm", "cell": {"a": 4.313, "b": 14.959, "c": 14.798}, "sites": [["Cs", "4c", 0, 0.1056, 0.25], ["La", "8f", 0, 0.3655, 0.0607], ["Cu", "4c", 0, 0.8348, 0.25], ["Se", "4a", 0, 0, 0], ["Se", "4c", 0, 0.4219, 0.25], ["Se", "8f", 0, 0.2603, 0.6122]]}}, "notes_on_the_results": {"notes": ["Through its 6 Se, La shares edges with 5 La and 2 Cu, and corners with 3 La (La–Se–La 147 to 180°) and 1 Cu. Through its 4 Se, Cu shares edges with 4 La, and corners with 2 La and 2 Cu (Cu–Se–Cu 118°). That count leaves out Cs.", "The relaxed crystal is itself among the listed phases, one from the Materials Project, and the Materials Project or the COD lists a sample in its space group.", "No moments survive from a start with parallel spins.", "The band gap is indirect, from the zone-boundary point k = (0, 1, 0.5) to the zone-boundary point k = (0, 1, 0). At their nearest, the two edges' k-points lie 0.21 Å⁻¹ apart. The least direct gap lies at the zone-boundary point k = (0, 1, 0). Here k is in the reciprocal axes of the conventional cell."]}, "run_times": {"relaxation_and_ground_state": ["r²SCAN+rVV10 single point, 2 runs (16 atoms): 22 s (24 k-points, spin-polarised) and 22 s (80 k-points) on 4 vCPUs (AMD EPYC 9R45).", "r²SCAN+rVV10 relaxation (16 atoms, 24 k-points, 6 steps): 31 s on 4 vCPUs (Intel Xeon 6975P-C).", "r²SCAN+rVV10 single point with band energies, 3 runs (16 atoms, 24 k-points): from 16 s (bands at 9 k-points) to 60 s (bands at 24 k-points) on 4 vCPUs, summing to 2.0 min.", "Together these used 13 vCPU-minutes."]}}